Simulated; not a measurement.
{"material": "amorphous SiO₂/largely crystalline HfO₂ with an oxide layer of 75% La and 25% Dy", "family": "dipole layers between amorphous silica and largely crystalline hafnia", "design": {"dopant": "La", "codopant": "Dy", "share": 25}, "added_cations_1e14_per_cm2": {"Dy": 1.81, "La": 5.44}, "method": "Learned potentials made this structure. NEP89 quenched the two films, and PET-MAD relaxed them, and then, with every mass set to 25 u, melted the middle of the stack at 5000 K, held it at 3200 K for 4.5 ps, cooled it to 1400 K in 9 ps and then to 100 K, and relaxed it. r²SCAN in our DFT code at 500 eV (PAW, Γ point, dipole correction) then relaxed it for up to 12 steps, towards 0.12 eV/Å. Atoms tagged 0 stayed where the potentials put them, and those tagged 2 moved as one body. The undoped stacks' and crystalline oxides' values were calculated beforehand in our DFT code, with the same PAW files. A threshold shift is the vacuum step of a blank, which is the same stack with a layer of HfO₂, less this stack's. The learned potential is poor for open 4f shells, so it melted Y in place of Dy, and only the DFT relaxation tells the two apart. There Dy is trivalent, with its 4f electrons held in the core, so their levels are left out of the gap.", "check_against_measurements": "This method missed its check: for six elements, differences between mean shifts were 0.32 V off, where 0.25 was allowed and predicting no change gives 0.44. That supports a large change's direction, and not its size. The other quantities are unchecked. Measured with Dy alone, in other stacks: about −0.25 V from a 1 nm cap, of which an unknown share reached the interface (Van Elshocht et al., Journal of Vacuum Science and Technology B 27, 209, 2009).", "limits": "There is no silicon channel, gate metal or fixed charge, and the layer was put at the interface by hand. The potentials have no explicit long-range electrostatics. PET-MAD's energies favour large dipoles more than r²SCAN's do, so it probably exaggerates differences between layers. The slab's free faces can set its gap. The melt's height is fixed by an assumed volume for each oxide, which the added thickness mostly repeats.", "note": "This is one small glass. Its step scatters from glass to glass by 0.6 to 1.2 V, depending on the layer, so only the mean of many is a prediction. A state's shares are as our DFT code divides it among the atoms, and another division would give other shares.", "caution": "Some of these results are doubtful; see the notes after them.", "zero_of_the_shifts": "The blank only adds HfO₂ to HfO₂, which should shift nothing, yet its vacuum step lies 0.26 ± 0.05 V from that of the stack with no layer, for an unknown cause. So the zero of these shifts is unsure by about that much, and those from the blank were mostly more negative than the measured ones.", "threshold_shift_of_all_cells_V": {"mean": -0.62, "standard_error": 0.06, "cells": 127, "mean_from_the_stack_with_no_layer": -0.359}, "r2SCAN": {"vacuum_step_hafnia_less_silica_eV": -1.444, "slab_gap_eV": 3.561, "highest_filled_state_shares": {"O": 0.9, "Si": 0.0, "Hf": 0.01, "La": 0.09, "Dy": 0.0}, "lowest_empty_state_shares": {"O": 0.39, "Si": 0.0, "Hf": 0.61, "La": 0.0, "Dy": 0.0}, "threshold_shift_V": -0.127, "largest_force_left_eV_per_angstrom": 0.11, "dopants": {"Dy": {"effective_coordination_number": 5.2, "oxygen_bond_angstrom": 2.274, "share_of_its_oxygens_on_Si": 0.3, "share_of_its_oxygens_on_Hf": 0.6}, "La": {"effective_coordination_number": 4.94, "oxygen_bond_angstrom": 2.383, "share_of_its_oxygens_on_Si": 0.42, "share_of_its_oxygens_on_Hf": 0.32}}, "Si_O_Si_bridges": 45, "oxygens_on_one_Si": 6, "O_O_bonds": 0}, "structure_from_the_learned_potentials": {"cell_angstrom": [10.5, 10.5, 29.0], "elements": "O Si Si O O Si Si O O Si O O O O O O Si Si O O O O O Si O O O O O Si O O Si Si Si O O O O O Si O Si O O Si O Si O O O O O O Si Si Si O Si O Si O O O O O Si Si Si O O O O O O O Hf O O Hf Hf O Hf O Hf O O Hf O O O Hf O O Hf O Hf O O Hf O O O O Hf O O O Hf Hf O O O Hf O Hf O Hf O O O Hf O Hf O Hf O O O Hf O O Hf O O Hf O Hf O O O Hf O O O O O La O O La O Dy La O La La O O O La O O Dy", "tags": "01110110100100100000110011110000010110001101001101000110001101001101100012212112121121211212222111121122221221122221211121122112121112212211212211111111111111111111", "positions_angstrom": [[3.617, 1.126, 7.163], [0.216, 1.615, 11.47], [8.003, 0.42, 11.615], [8.02, 0.693, 10.016], [2.63, 7.328, 5.336], [7.068, 5.492, 11.279], [3.227, 1.337, 11.131], [6.095, 4.151, 5.573], [0.526, 5.897, 10.573], [1.507, 3.139, 5.959], [9.418, 0.23, 5.79], [2.231, 8.41, 9.849], [2.141, 4.634, 5.72], [0.182, 6.115, 5.782], [6.459, 4.162, 12.064], [10.441, 2.784, 5.627], [6.279, 2.517, 5.764], [1.749, 6.162, 6.112], [7.219, 9.412, 6.642], [8.988, 1.961, 7.713], [3.838, 10.372, 11.009], [9.537, 0.694, 12.17], [2.459, 2.173, 5.062], [8.832, 9.543, 6.743], [7.338, 6.657, 12.408], [4.548, 8.001, 11.013], [9.111, 7.655, 10.741], [2.291, 8.789, 12.45], [9.32, 8.074, 6.347], [2.61, 7.685, 8.432], [4.846, 8.746, 6.103], [6.202, 2.205, 7.362], [6.778, 5.261, 6.564], [0.182, 3.276, 13.816], [9.443, 6.507, 6.718], [10.478, 1.427, 9.868], [6.884, 1.497, 12.158], [1.699, 2.822, 7.554], [9.465, 6.393, 8.35], [7.808, 2.2, 5.312], [8.406, 7.92, 12.19], [6.014, 6.086, 10.221], [3.26, 8.761, 5.88], [7.667, 9.395, 12.084], [5.09, 1.649, 5.047], [9.194, 1.832, 6.088], [2.791, 1.802, 9.674], [3.176, 8.887, 11.127], [9.324, 9.931, 8.241], [7.827, 9.955, 16.327], [3.969, 6.852, 8.746], [2.619, 8.9, 7.357], [6.53, 4.688, 8.064], [1.772, 1.17, 11.896], [5.937, 2.678, 11.53], [3.077, 2.262, 8.19], [6.088, 8.315, 7.009], [6.265, 6.781, 6.519], [9.6, 6.244, 9.977], [4.403, 10.262, 14.619], [3.602, 1.123, 5.532], [4.341, 2.332, 11.808], [8.343, 5.433, 6.219], [1.749, 6.509, 7.72], [7.647, 2.562, 16.463], [6.634, 7.927, 18.263], [5.746, 3.326, 8.441], [9.223, 0.902, 8.94], [5.188, 7.346, 9.676], [5.972, 8.356, 8.642], [3.092, 10.142, 5.03], [4.138, 3.494, 8.29], [3.753, 0.614, 18.8], [0.251, 7.977, 21.947], [0.3, 9.728, 23.902], [9.138, 1.041, 18.117], [1.666, 9.726, 22.427], [1.221, 7.907, 18.279], [6.709, 2.737, 20.276], [6.914, 2.719, 22.445], [10.413, 8.037, 19.811], [5.503, 0.974, 21.957], [7.972, 2.809, 18.448], [4.233, 2.964, 19.636], [9.506, 4.47, 23.537], [0.001, 9.94, 15.35], [8.358, 9.724, 23.967], [0.095, 4.472, 19.774], [4.225, 5.99, 19.688], [8.026, 4.469, 22.159], [0.996, 4.643, 14.039], [6.914, 6.22, 22.445], [3.101, 9.724, 23.961], [8.36, 6.224, 23.967], [1.665, 2.725, 22.424], [3.24, 6.186, 16.749], [5.424, 7.816, 19.832], [1.413, 2.641, 20.286], [0.121, 3.064, 12.149], [6.918, 9.721, 22.441], [1.323, 9.743, 20.228], [6.533, 1.021, 18.315], [5.544, 2.72, 23.918], [5.499, 4.469, 21.959], [1.664, 6.226, 22.427], [2.78, 7.976, 22.143], [3.731, 8.311, 18.925], [8.029, 7.971, 22.154], [9.504, 7.972, 23.537], [5.53, 4.509, 19.873], [1.372, 6.244, 20.321], [5.5, 7.965, 21.958], [8.359, 2.719, 23.971], [9.506, 0.973, 23.536], [5.545, 6.218, 23.918], [2.368, 9.68, 18.256], [0.249, 4.475, 21.946], [5.335, 1.128, 19.868], [0.902, 2.032, 14.616], [9.218, 9.779, 19.98], [0.302, 2.725, 23.903], [2.619, 2.543, 18.462], [6.326, 9.724, 20.2], [4.247, 4.473, 23.539], [5.544, 9.722, 23.908], [2.59, 6.396, 18.549], [6.715, 6.222, 20.32], [2.783, 0.974, 22.141], [1.695, 4.445, 18.419], [4.248, 7.972, 23.539], [6.67, 4.557, 18.229], [9.407, 6.259, 19.817], [10.465, 0.994, 19.809], [2.779, 4.478, 22.143], [0.3, 6.224, 23.904], [7.825, 9.776, 18.393], [0.254, 0.979, 21.945], [4.249, 0.972, 23.538], [1.25, 1.013, 18.165], [9.404, 2.738, 20.018], [8.031, 0.972, 22.151], [8.068, 6.222, 18.215], [3.102, 2.725, 23.954], [3.102, 6.227, 23.958], [8.448, 5.161, 10.506], [5.441, 5.874, 15.094], [2.675, 9.361, 16.389], [1.106, 6.614, 12.709], [8.286, 6.313, 16.266], [2.977, 6.559, 13.916], [2.078, 10.454, 14.373], [9.256, 4.406, 18.158], [9.444, 1.294, 15.828], [5.405, 1.309, 15.94], [5.36, 3.103, 14.676], [7.198, 4.494, 14.955], [3.453, 4.51, 15.062], [9.168, 3.157, 14.36], [9.144, 8.157, 18.033], [3.456, 2.624, 16.701], [4.33, 7.811, 15.242], [6.105, 2.805, 9.924], [9.418, 7.816, 13.445], [9.137, 8.326, 15.7]]}, "structure_after_r2SCAN": {"cell_angstrom": [10.5, 10.5, 29.0], "elements": "O Si Si O O Si Si O O Si O O O O O O Si Si O O O O O Si O O O O O Si O O Si Si Si O O O O O Si O Si O O Si O Si O O O O O O Si Si Si O Si O Si O O O O O Si Si Si O O O O O O O Hf O O Hf Hf O Hf O Hf O O Hf O O O Hf O O Hf O Hf O O Hf O O O O Hf O O O Hf Hf O O O Hf O Hf O Hf O O O Hf O Hf O Hf O O O Hf O O Hf O O Hf O Hf O O O Hf O O O O O La O O La O Dy La O La La O O O La O O Dy", "tags": "01110110100100100000110011110000010110001101001101000110001101001101100012212112121121211212222111121122221221122221211121122112121112212211212211111111111111111111", "positions_angstrom": [[3.617, 1.126, 7.163], [0.171, 1.621, 11.436], [7.969, 0.42, 11.579], [7.985, 0.705, 9.985], [2.63, 7.328, 5.336], [7.055, 5.494, 11.244], [3.19, 1.344, 11.112], [6.095, 4.151, 5.573], [0.53, 5.832, 10.508], [1.507, 3.139, 5.959], [9.418, 0.23, 5.79], [2.208, 8.406, 9.834], [2.141, 4.634, 5.72], [0.182, 6.115, 5.782], [6.445, 4.175, 12.034], [10.441, 2.784, 5.627], [6.279, 2.517, 5.764], [1.749, 6.162, 6.112], [7.219, 9.412, 6.642], [8.988, 1.961, 7.713], [3.8, 10.382, 10.977], [9.505, 0.678, 12.138], [2.459, 2.173, 5.062], [8.832, 9.543, 6.743], [7.327, 6.66, 12.372], [4.521, 8.023, 11.007], [9.139, 7.624, 10.732], [2.193, 8.82, 12.382], [9.32, 8.074, 6.347], [2.61, 7.685, 8.432], [4.846, 8.746, 6.103], [6.202, 2.205, 7.362], [6.778, 5.261, 6.564], [0.074, 3.302, 13.737], [9.443, 6.507, 6.718], [10.464, 1.411, 9.841], [6.849, 1.49, 12.138], [1.699, 2.822, 7.554], [9.465, 6.393, 8.35], [7.808, 2.2, 5.312], [8.384, 7.93, 12.143], [5.992, 6.094, 10.207], [3.26, 8.761, 5.88], [7.62, 9.387, 12.017], [5.09, 1.649, 5.047], [9.194, 1.832, 6.088], [2.754, 1.795, 9.657], [3.142, 8.902, 11.106], [9.324, 9.931, 8.241], [7.498, 9.968, 16.121], [3.969, 6.852, 8.746], [2.619, 8.9, 7.357], [6.53, 4.688, 8.064], [1.73, 1.21, 11.874], [5.901, 2.686, 11.527], [3.077, 2.262, 8.19], [6.088, 8.315, 7.009], [6.265, 6.781, 6.519], [9.6, 6.206, 9.957], [4.186, 10.245, 14.348], [3.602, 1.123, 5.532], [4.302, 2.351, 11.761], [8.343, 5.433, 6.219], [1.749, 6.509, 7.72], [7.398, 2.558, 16.243], [6.124, 7.966, 17.955], [5.746, 3.326, 8.441], [9.204, 0.899, 8.93], [5.174, 7.362, 9.678], [5.972, 8.356, 8.642], [3.092, 10.142, 5.03], [4.138, 3.494, 8.29], [3.198, 0.649, 18.699], [-0.229, 8.019, 21.673], [-0.18, 9.77, 23.628], [8.67, 1.047, 17.973], [1.186, 9.769, 22.153], [0.738, 7.952, 17.946], [6.254, 2.775, 20.019], [6.434, 2.762, 22.171], [9.969, 8.067, 19.552], [5.023, 1.017, 21.683], [7.546, 2.851, 18.229], [3.797, 3.019, 19.349], [9.026, 4.513, 23.263], [-0.191, 9.994, 15.386], [7.878, 9.766, 23.693], [-0.322, 4.503, 19.495], [3.785, 6.022, 19.379], [7.546, 4.512, 21.884], [0.895, 4.665, 13.942], [6.434, 6.263, 22.171], [2.621, 9.767, 23.687], [7.88, 6.266, 23.693], [1.185, 2.768, 22.15], [2.928, 6.238, 16.523], [4.947, 7.852, 19.549], [0.973, 2.666, 20.005], [0.011, 3.076, 12.078], [6.438, 9.764, 22.167], [0.852, 9.786, 19.944], [6.053, 1.056, 18.036], [5.064, 2.762, 23.644], [5.019, 4.512, 21.685], [1.184, 6.269, 22.153], [2.3, 8.019, 21.869], [3.207, 8.352, 18.762], [7.549, 8.014, 21.88], [9.024, 8.015, 23.263], [5.082, 4.551, 19.595], [0.926, 6.297, 20.04], [5.02, 8.008, 21.684], [7.879, 2.762, 23.696], [9.027, 1.015, 23.262], [5.065, 6.26, 23.644], [1.908, 9.719, 17.987], [-0.231, 4.517, 21.671], [4.861, 1.179, 19.597], [0.785, 2.052, 14.523], [8.761, 9.809, 19.784], [-0.178, 2.768, 23.628], [2.209, 2.573, 18.15], [5.875, 9.762, 19.927], [3.768, 4.516, 23.265], [5.064, 9.764, 23.634], [2.15, 6.445, 18.255], [6.26, 6.273, 20.045], [2.303, 1.016, 21.867], [1.278, 4.475, 18.132], [3.768, 8.015, 23.265], [6.254, 4.58, 17.968], [8.966, 6.277, 19.574], [10.03, 1.033, 19.56], [2.299, 4.521, 21.869], [-0.18, 6.266, 23.629], [7.372, 9.816, 18.192], [-0.226, 1.022, 21.671], [3.769, 1.015, 23.264], [0.761, 1.088, 17.803], [8.965, 2.787, 19.786], [7.551, 1.014, 21.876], [7.628, 6.256, 17.992], [2.622, 2.767, 23.68], [2.622, 6.269, 23.684], [8.43, 5.147, 10.481], [5.269, 5.85, 15.048], [2.528, 9.357, 16.212], [1.035, 6.631, 12.614], [8.008, 6.377, 16.08], [2.952, 6.536, 13.689], [1.866, 10.434, 14.248], [8.839, 4.431, 17.912], [9.354, 1.381, 15.8], [5.274, 1.265, 15.596], [5.216, 3.11, 14.394], [7.054, 4.505, 14.791], [3.332, 4.5, 14.886], [9.076, 3.204, 14.311], [8.66, 8.192, 17.886], [3.236, 2.59, 16.499], [4.203, 7.816, 15.106], [6.1, 2.808, 9.923], [9.375, 7.876, 13.408], [8.911, 8.389, 15.609]]}, "notes_on_the_results": {"known_limit": "Where our DFT code holds a lanthanide's 4f shell in the core, it uses pslibrary's PAW files with an added f projector. That projector was set by agreement with VASP, so a repeat in VASP isn't wholly independent. "}, "run_times": ["melt and quench of 2 cells with the learned potential PET-MAD, 64 runs (164 atoms): 2,838 to 6,521 s each on 4 vCPUs (AMD EPYC, Intel Xeon).", "r²SCAN relaxation in our DFT code, 127 runs (164 atoms): 148 to 838 s each on 16 vCPUs (AMD EPYC, Intel Xeon).", "HSE06 single point in our DFT code, 4 runs (164 atoms): 502 to 893 s each on 16 vCPUs (AMD EPYC, Intel Xeon)."]}